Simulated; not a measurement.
{"property": "migration barrier of a dopant or an impurity", "host": "BN", "host_structure": "zinc-blende", "guest": "Hf", "defect": "interstitial Hf", "charge": 4, "unpaired_electrons": 0, "choice_of_charge": "A rough first look in r²SCAN tried the charges +4, +3 and +2. This one was taken as the lowest of those over part of the gap. It needn't be the stable one at a given Fermi level.", "definition": "The highest point of the lowest path that was found on which the guest can travel without end in at least one direction, counted from the defect's lowest form (a form is a relaxed local minimum), at a fixed charge and spin. As for diffusion in equilibrium, the path needn't pass through that form, though a guest that starts there has to get out of it first. The guest may take a host atom's site while that atom stays beside it (within 3.3 Å for the lowest form, unless the path has a lower one, and about 4.7 Å on the way, or 0.3 Å more in the larger cell). It leaves out the energy to form the defect, and any trapping at others.", "method": "Plane-wave PAW DFT in our DFT code, on the host's r²SCAN lattice, with the supercell fixed and all atoms free. Forms were relaxed from many starts and joined by climbing-image elastic bands, in r²SCAN at 420 eV, in 128 sites with one mean-value k-point. The search then went on from its low forms and hops in 432 sites with the Γ point. In all it took 131 relaxations and 104 bands in r²SCAN. r²SCAN's barrier is from single points on the deciding structures, at 520 eV with one mean-value k-point. HSE06's adds to each of those the change from r²SCAN to HSE06 in the 128-site cell, where both relaxed the forms and the bands. HSE06 had no search of its own. The barrier has no spin polarisation. Single points at 420 eV, with the searches' k-points, then tested the lowest form and the highest saddle against r²SCAN's triplet and, if that lay under 2.5 eV above, against a start with opposite spins. Warnings about magnetism can come from those. A charged cell has a uniform background, and no correction, which would nearly cancel in a barrier. There is no zero-point, thermal, spin–orbit or added dispersion term.", "known_errors": "Against measured barriers of interstitials, r²SCAN missed 13 in covalent semiconductors, mostly silicon, by 0.11 eV on average (at worst 0.75 too low); 5 of H, Li and He in TiO₂, SnO₂ and In₂O₃ by 0.42 eV on average (at worst 1.15 too low); and 10 loosely measured ones, most in nitrides, by 0.43 eV on average (at worst 1.15 too low). HSE06 did about as well. None was of a halogen or in HfO₂, ZrO₂ or Al₂O₃, and a measured barrier can include trapping or be along a harder direction. The search can miss a lower form or path. A second one, with other random starts and twice the effort, moved 3 of 97 barriers by over 0.1 eV. VASP, on the same structures, came within 0.02 eV of 18 r²SCAN barriers of closed-shell defects in hosts with a gap, on average, and 0.11 at worst.", "migration_barrier_eV": {"r2SCAN": 4.16, "HSE06": 4.28}, "r2SCAN_barrier_is_for_travel": "in all three dimensions", "directions": {"about": "These are r²SCAN's as relaxed, and those by extent count from form A. Directions and planes are in the conventional cell, and stand for their equivalents, which together may span more dimensions than one path does. All but the lowest had a lighter search, and so are upper bounds.", "r2SCAN_barriers_by_extent_of_travel_eV": {"in all three dimensions": 4.19}, "if_it_never_rests_on_a_host_site": {"r2SCAN_barrier_eV": 3.34, "from_a_form_whose_r2SCAN_energy_is_eV": 0.85, "which_is": "Hf 0.6 Å from a site of B, with a displaced B atom 2.3 Å from it. Nearest to the guest are 3 N at 1.86 to 1.91 Å, 1 N at 2.18 Å and 2 B at 2.26 Å."}}, "path": {"about": "Structures and energies here are r²SCAN's as relaxed, before the final single points, and energies count from form A. A letter stands for all of a form's copies by symmetry, and a hop may be taken either way. Up to five of the lowest forms are listed, with those on the path. Other atoms than those named may lie well off their sites.", "forms": {"A": {"r2SCAN_energy_eV": 0.0, "is": "Hf on a site of B, with a displaced B atom 3.4 Å from it. Nearest to the guest are 4 N at 1.89 to 1.94 Å."}, "B": {"r2SCAN_energy_eV": 0.4, "is": "Hf on a site of B, with a displaced B atom 3.2 Å from it. Nearest to the guest are 4 N at 1.87 to 1.91 Å."}, "C": {"r2SCAN_energy_eV": 0.43, "is": "Hf on a site of B, with a displaced B atom 4.2 Å from it. Nearest to the guest are 4 N at 1.88 to 1.93 Å."}, "D": {"r2SCAN_energy_eV": 0.85, "is": "Hf 0.6 Å from a site of B, with a displaced B atom 2.3 Å from it. Nearest to the guest are 3 N at 1.86 to 1.91 Å, 1 N at 2.18 Å and 2 B at 2.26 Å."}, "E": {"r2SCAN_energy_eV": 3.33, "is": "Hf between the sites. Nearest to the guest are 3 N at 1.88 to 1.89 Å, 4 B at 2.14 to 2.34 Å and 4 N at 2.23 to 2.30 Å."}, "F": {"r2SCAN_energy_eV": 4.47, "is": "Hf between the sites. Nearest to the guest are 1 N at 1.75 Å, 4 N at 2.01 to 2.14 Å and 2 B at 2.05 to 2.10 Å."}}, "hops": [{"hop": 1, "between": ["A", "B"], "largest_moves": "B by 1.7 Å and B by 1.7 Å", "r2SCAN_energies_along_it_eV": [0.0, 1.04, 2.94, 3.1, 2.22, 1.02, 0.4]}, {"hop": 2, "between": ["C", "A"], "largest_moves": "B by 2.6 Å", "r2SCAN_energies_along_it_eV": [0.43, 1.89, 2.95, 2.63, 1.61, 0.6, 0.0]}, {"hop": 3, "between": ["D", "C"], "largest_moves": "B by 2.5 Å and Hf by 0.6 Å", "r2SCAN_energies_along_it_eV": [0.85, 1.59, 2.49, 3.45, 3.03, 2.19, 1.22, 0.43]}, {"hop": 4, "between": ["D", "E"], "largest_moves": "B by 1.5 Å and Hf by 1.0 Å", "r2SCAN_energies_along_it_eV": [0.85, 2.42, 4.19, 3.72, 3.33], "is_the_highest": true}], "a_sequence_of_hops_that_repeats": [1, 2, 3, 4, 4, 3, 2, 1], "at_the_highest_saddle": "Nearest to the guest are 6 N at 1.87 to 2.30 Å and 4 B at 2.15 to 2.26 Å."}, "r2SCAN_as_relaxed_by_sites_in_the_supercell_eV": {"128": 3.95, "432": 4.19, "128, for the larger cell's form and saddle": 4.43}, "structures": {"about": "The cells are the host's r²SCAN ones. The atoms are those within 4.5 Å of the guest, in Å from it, as r²SCAN relaxed them. The saddle needn't lie beside the lowest form.", "space_group": "F-43m (216)", "conventional_cell_ang": [[3.61, 0.0, 0.0], [0.0, 3.61, 0.0], [0.0, 0.0, 3.61]], "supercell_ang": [[0.0, 10.829, 10.829], [10.829, 0.0, 10.829], [10.829, 10.829, 0.0]], "lowest_form": ["Hf 0.00 0.00 0.00", "N 1.12 -1.07 1.07", "N -1.07 1.12 1.07", "N -1.07 -1.07 -1.12", "N 1.12 1.12 -1.12", "B -1.86 -1.86 -0.04", "B 0.04 -1.86 1.86", "B -1.86 0.04 1.86", "B -0.01 -1.88 -1.89", "B 1.89 -1.88 0.01", "B -1.88 -0.01 -1.89", "B 1.89 -0.01 1.88", "B -1.88 1.89 0.01", "B -0.01 1.89 1.88", "B 1.89 -0.11 -1.89", "B 1.89 1.90 0.12", "B -0.11 1.90 -1.89", "N -0.88 -2.69 0.88", "N -2.69 -0.88 0.88", "N -0.88 -0.88 2.69", "N 0.92 -2.69 -0.92", "N -2.69 0.92 -0.92", "N 0.92 0.92 2.69", "N 0.92 -0.90 -2.74", "N 2.74 -0.90 -0.92", "N -0.90 0.92 -2.74", "N 2.74 0.92 0.90", "N -0.90 2.74 -0.92", "N 0.92 2.74 0.90", "B 1.94 1.94 -1.94", "B 0.02 -3.61 -0.02", "B -3.61 0.02 -0.02", "B 0.02 0.02 3.61", "B 0.01 0.01 -3.66", "B 3.66 0.01 -0.01", "B 0.01 3.66 -0.01", "N 0.93 -2.73 2.73", "N -2.73 -2.73 -0.93", "N -2.73 0.93 2.73", "N 2.75 0.94 -2.75", "N 0.94 2.75 -2.75", "N 2.75 2.75 -0.94", "N -0.89 -2.73 -2.78", "N 2.78 -2.73 0.89", "N -2.73 -0.89 -2.78", "N 2.78 -0.89 2.73", "N -2.73 2.78 0.89", "N -0.89 2.78 2.73", "B -1.79 -3.60 1.79", "B -3.60 -1.79 1.79", "B -1.79 -1.79 3.60", "B -1.80 -3.62 -1.84", "B 1.84 -3.62 1.80", "B -3.62 -1.80 -1.84", "B 1.84 -1.80 3.62", "B -3.62 1.84 1.80", "B -1.80 1.84 3.62", "B 1.84 -3.61 -1.84", "B -3.61 1.84 -1.84", "B 1.84 1.84 3.61", "B -1.80 -1.80 -3.66", "B 3.66 -1.80 1.80", "B -1.80 3.66 1.80", "B 3.66 -1.82 -1.84", "B 1.84 -1.82 -3.66", "B -1.82 1.84 -3.66", "B 3.66 1.84 1.82", "B 1.84 3.66 1.82", "B -1.82 3.66 -1.84"], "highest_saddle": ["Hf 0.00 0.00 0.00", "N 0.03 -1.71 -0.74", "N 0.34 0.40 1.82", "N -1.84 0.62 -0.38", "N 1.99 0.49 -0.44", "B -0.64 -0.91 -1.84", "B -1.19 1.80 0.27", "B 1.55 -0.28 1.52", "B 1.11 1.38 -1.40", "N 0.08 2.25 -0.42", "N 0.12 0.34 -2.27", "N -1.58 -1.32 1.31", "B -0.80 -2.42 0.41", "B -0.76 -0.52 2.44", "B -2.64 -0.44 0.48", "N 1.94 -1.54 1.41", "B 1.10 -2.45 -1.46", "B 1.10 1.48 2.47", "B 2.86 -0.51 -1.34", "N -1.71 2.30 1.45", "B 2.88 1.38 0.49", "N -1.77 -1.47 -2.36", "N 1.95 2.26 1.42", "N 1.96 -1.43 -2.26", "B -2.67 1.39 -1.40", "B 1.04 3.17 0.52", "B 1.10 -0.55 -3.21", "B 1.00 -2.39 2.34", "N 0.12 -3.22 1.35", "B -0.81 1.32 -3.18", "N 0.14 -1.45 3.25", "B -0.82 3.19 -1.41", "N -1.69 2.23 -2.26", "N -1.67 0.42 3.21", "N -1.71 -3.25 -0.46", "N 1.93 2.23 -2.26", "B -2.61 1.32 2.31", "B 2.87 -2.35 0.44", "N -3.46 -1.38 -0.44", "B -2.62 -2.34 -1.35", "N -3.50 0.43 1.40", "N 1.95 -3.24 -0.46", "N 2.03 0.44 3.27", "B 3.06 -0.41 2.44", "N 0.14 2.28 3.25", "N 3.73 -1.40 -0.42", "B -0.77 3.19 2.33", "N 3.76 0.42 1.39", "N 0.15 -3.30 -2.33", "B -0.75 -2.42 -3.26", "B -2.58 -2.31 2.29", "B -2.63 -0.49 -3.20", "N -3.49 0.42 -2.26", "B -2.68 3.22 0.44", "N -3.54 2.27 -0.45", "N 0.13 4.04 1.39", "B 1.04 -4.14 0.46", "N 0.14 -1.43 -4.07", "B 1.05 -0.52 4.16", "N 3.74 0.40 -2.24", "N 3.75 2.24 -0.42", "B -0.77 1.33 4.13", "N -1.68 0.40 -4.06", "N -1.70 4.05 -0.44", "B 2.85 3.14 -1.32", "B -0.78 -4.16 -1.37", "B 2.86 1.30 -3.16", "N 1.93 4.02 -0.42"]}, "warnings_in_any_run_including_those_set_aside": {"cutoff_below_recommended": "The cutoff of 420 eV is below the recommended 500 eV.", "changed_orbitals": "An atom's p, d or f electrons moved to other orbitals or atoms between two SCF runs.", "changed_spin": "The magnetic moment of an atom or the cell changed by 0.1 Bohr magnetons between two SCF runs.", "lost_moment": "An atom or the cell lost its initial magnetic moment.", "neb_electronic_states": "The barrier may be based on energies from two different electronic states.", "neb_end_point": "The last end point has a residual force of 0.208 eV/Å, so the barrier from this end point is underestimated.", "barrier_in_doubt": "The path is highest at an end point, so it has no barrier, to the accuracy of force_tolerance."}, "run_times": ["a first look at one charge, with several r²SCAN relaxations side by side, in our DFT code (129 atoms): 193 s on 16 vCPUs (AMD EPYC).", "a stretch of the search, which is many r²SCAN relaxations and elastic bands, in our DFT code, 3 runs (129 to 433 atoms): 942 to 6,466 s each on 16 vCPUs (AMD EPYC).", "r²SCAN single point, in our DFT code, 2 runs (129 atoms): 15 to 20 s each on 16 vCPUs (AMD EPYC).", "r²SCAN single point, at the higher cutoff and on the finer mesh, in our DFT code, 2 runs (433 atoms): 70 to 72 s each on 16 vCPUs (AMD EPYC).", "relaxations in r²SCAN and then in HSE06, in our DFT code (129 atoms): 62 s on 16 vCPUs (AMD EPYC).", "elastic bands in r²SCAN and then in HSE06, with their ends' relaxations, in our DFT code (129 atoms): 167 s on 16 vCPUs (AMD EPYC).", "HSE06 single point, in our DFT code (129 atoms): 30 s on 16 vCPUs (AMD EPYC).", "r²SCAN single points that test a closed shell against spin-polarised states, in our DFT code, 3 runs (129 to 433 atoms): 34 to 363 s each on 16 vCPUs (AMD EPYC)."]}